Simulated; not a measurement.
{"formula": "MnCr3O8", "space_group": "Cmc2_1", "property": "refractive index and optical absorption", "method": {"name": "r²SCAN+U by independent particles, moved to HSE06's gap, without excitons, local fields, phonons or spin–orbit coupling", "program": "dft", "known_error": "We have no test on magnets, and in our tests on 54 other crystals with direct gaps over 1.2 eV, it missed the refractive index measured below the gap by 3% on average."}, "notes": ["HSE06 can hold up moments and open a false gap in a compound that is really a metal, as many with one d electron or a mixed valence are.", "The onsets share the error of HSE06's gap. In our tests on 44 magnetic insulators of 3d metals, HSE06 missed the measured gap, mostly an edge of absorption, by 0.7 eV on average, and was usually too wide.", "Coordinates of k are in the reciprocal axes of the conventional cell.", "The remaining notes are on the crystal's structure and ground state.", "In our tests on oxides, the gap in r²SCAN with a U missed measured ones by 0.5 eV on average, and was about as often too wide as too narrow.", "r²SCAN+U can choose the wrong magnetic order, or give one to a crystal that really has none."], "caution": "Some of these results are doubtful; see the notes after them.", "structure": {"cell": {"a": 5.772, "b": 9.921, "c": 8.716}, "sites": [["Mn", "4a", 0, 0.1599, 0], ["Cr", "4a", 0, 0.3285, 0.2609], ["Cr", "8b", 0.2486, 0.4166, 0.7821], ["O", "4a", 0, 0.0246, 0.1482], ["O", "4a", 0, 0.1753, 0.386], ["O", "4a", 0, 0.3227, 0.8715], ["O", "4a", 0, 0.4968, 0.1739], ["O", "8b", 0.2143, 0.2362, 0.1372], ["O", "8b", 0.2421, 0.0785, 0.8789]], "relaxed_in": "r²SCAN+U (U = 1.7 eV on Mn and 1 eV on Cr)", "starting_structure": "a calculated one from the Materials Project"}, "values": {"refractive_index_at_long_wavelengths": 2.68, "electronic_permittivity": 7.17, "refractive_index_at_589_nm": 3.36, "refractive_index_at_589_nm_by_polarisation": {"along a": 3.15, "along b": 3.94, "along c": 2.91}, "birefringence_at_long_wavelengths": 0.451, "birefringence_at_589_nm": 1.024, "abbe_number": null, "onset_of_direct_absorption_at_1_per_μm_eV": 2.16, "onset_above_band_gap_eV": 0.12, "onset_of_direct_absorption_at_10_per_μm_eV": 2.21, "direct_absorption_at_589_nm_per_μm": 0, "efficiency_of_an_ideal_solar_cell_0.5_μm_thick_by_direct_absorption_percent": 18.2}, "ground_state": {"method": "r²SCAN+U", "program": "dft", "energy_above_hull_meV_per_atom": 121, "magnetic_order": "ferromagnetic"}, "notes_on_the_results": {"notes": ["Every transition is moved up by 1.52 eV, which makes the least direct gap 2.16 eV, as in HSE06. The band gap in HSE06 is 2.03 eV, and without phonons nothing is absorbed between the two.", "The transition across r²SCAN+U's least direct gap, at a point near k = (0.5, 0.3, 0), is weak: its Kane energy 2|p|²/m is 0.01 eV, as a mean over polarisations (0.03 along a, 0.01 along b and 0.00 along c). No transition at that point up to 3.0 eV higher has a mean Kane energy of 1 eV. But absorption is strong just above that gap, so the transition across the least direct gap doesn't describe the edge.", "The polarisations' onsets lie close together: their spread, from where one reaches 1 per μm to where all do, is 0.01 eV.", "Up to 9 eV, the mean ε₂, smoothed by 0.1 eV, has peaks of 6.8 at 2.8 eV, 4.5 at 4.0 eV and 8.0 at 6.1 eV.", "The mean index rises by 0.1898 from 656 to 486 nm, for an Abbe number of 12.5, which doesn't count, since the crystal absorbs at or near those wavelengths.", "Sunlight (AM1.5G) offers 13.8 mA/cm² above the band gap of 2.03 eV, of which a film 500 nm thick on a mirror, with no reflection at its front, absorbs 11.4 by direct transitions. With only the radiative loss of a perfect absorber with that gap, a film's efficiency would be 18.2%. That is as uncertain as the absorption near the edge.", "The shift exceeds the gap that it corrects, so the strength of the absorption near the edge is uncertain. Where that absorption is strong, the index is uncertain too, even at long wavelengths. In a magnet one shift for all transitions is crude, and those within an ion's own shell, which colour many such crystals, are missing."]}, "run_times": {"this_property": ["HSE06 single point with band energies (24 atoms, 32 k-points, bands at 3 k-points, spin-polarised): 1.7 min on 16 vCPUs (AMD EPYC).", "r²SCAN+U single point with independent-particle optics (24 atoms, 180 k-points, 214 bands, k·p interpolation between the k-points, spin-polarised): 2.2 min on 16 vCPUs (AMD EPYC).", "r²SCAN+U single point with independent-particle optics (24 atoms, 180 k-points, 1 k-point for the optics, 70 empty bands, spin-polarised): 2.0 min on 16 vCPUs (AMD EPYC).", "Together these used 94 vCPU-minutes."]}}